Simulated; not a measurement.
{"material": "amorphous Si₆₆B₂₇Ca₇ oxynitride with 19% N", "nominal_atomic_percent": {"B": 10.23, "Ca": 2.65, "N": 11.8, "O": 50.31, "Si": 25.01}, "how_its_cells_were_made": "The learned potential PET-MAD-S 1.6 cooled 6 melts of about 100 atoms (starting temperature 4200 to 4500 K) at 110 to 120 K/ps, with its pressure corrected to DFT's, to 45% of their starting temperature, and then to 300 K in a few ps. VASP, in r²SCAN+rVV10 without spin, then relaxed each glass's atoms and volume at 0 K. Springs kept the hot anions from pairing. So fast a quench leaves more disorder than a real glass has, and the composition may really crystallise or unmix.", "caution": "Some of these results are doubtful; see the notes after them.", "cell": "Number 6 of 6. One cell's values scatter about the glass's.", "atoms_in_the_cell": {"B": 10, "Ca": 3, "N": 12, "O": 50, "Si": 25}, "structure": {"method": "A learned potential's quench, last relaxed in r²SCAN+rVV10 by our DFT code.", "cubic_cell_side_angstrom": 10.824, "positions_angstrom": {"B": [[4.91, 2.94, 2.03], [6.83, 3.12, 8.8], [7.81, 7.93, 8.07], [5.63, 2.71, 4.23], [10.74, 7.11, 0.54], [2.94, 4.15, 1.34], [1.32, 0.94, 5.36], [0.33, 9.56, 4.46], [6.73, 6.97, 2.62], [9.17, 2.47, 0.92]], "Ca": [[2.89, 8.89, 4.77], [6.37, 8.51, 4.98], [6.47, 0.1, 10.05]], "N": [[5.26, 1.91, 3.0], [6.66, 4.29, 8.13], [4.6, 8.52, 6.48], [5.54, 6.17, 5.35], [10.37, 9.75, 10.41], [1.02, 1.3, 0.52], [2.77, 3.39, 7.12], [2.29, 9.88, 10.4], [6.82, 3.57, 4.23], [8.23, 5.38, 5.83], [0.35, 5.25, 5.87], [9.69, 9.9, 7.26]], "O": [[5.74, 3.99, 1.7], [7.65, 6.61, 8.29], [8.92, 1.75, 4.28], [6.38, 10.53, 7.63], [2.72, 4.24, 4.59], [2.9, 6.51, 6.1], [7.81, 9.51, 0.58], [3.63, 2.96, 1.51], [2.39, 1.7, 5.05], [9.84, 10.01, 4.34], [7.05, 8.32, 2.78], [1.31, 10.61, 4.6], [7.87, 10.79, 2.82], [0.27, 6.62, 1.73], [1.74, 6.48, 3.87], [5.67, 10.44, 1.54], [7.63, 8.55, 6.89], [1.4, 5.38, 8.41], [4.79, 6.36, 8.01], [9.92, 6.76, 4.07], [0.63, 8.64, 5.64], [3.17, 0.25, 2.04], [1.18, 8.97, 8.23], [3.59, 5.34, 1.2], [0.88, 7.46, 10.45], [8.51, 1.11, 7.29], [10.12, 3.34, 0.44], [7.56, 10.51, 5.34], [6.84, 2.2, 9.62], [10.64, 1.15, 8.91], [1.56, 3.23, 9.66], [3.82, 0.9, 10.37], [0.37, 1.24, 6.33], [5.74, 6.71, 1.74], [3.88, 4.32, 9.31], [4.85, 9.4, 9.29], [7.31, 6.09, 3.43], [1.6, 4.06, 1.3], [9.4, 7.35, 0.26], [4.77, 2.76, 5.28], [9.12, 1.21, 0.33], [8.33, 2.78, 1.93], [9.54, 4.79, 8.06], [5.8, 5.54, 10.36], [10.33, 7.17, 7.58], [0.73, 8.77, 3.27], [4.73, 10.04, 3.93], [9.5, 4.2, 3.83], [8.05, 8.75, 9.16], [3.63, 10.74, 7.78]], "Si": [[10.11, 0.73, 7.43], [10.5, 0.63, 10.44], [8.35, 3.09, 3.54], [1.94, 5.52, 5.18], [0.42, 7.18, 3.24], [8.05, 5.24, 7.52], [4.49, 6.8, 6.48], [3.17, 3.01, 5.62], [7.97, 10.32, 6.94], [0.06, 5.61, 7.54], [9.72, 5.38, 4.93], [7.06, 9.73, 1.98], [6.8, 5.25, 4.8], [0.99, 8.96, 9.85], [4.65, 0.29, 2.76], [4.94, 9.69, 7.6], [0.0, 8.65, 7.12], [2.52, 0.48, 0.58], [3.53, 10.43, 9.38], [5.22, 5.12, 8.91], [0.89, 3.03, 0.27], [8.96, 8.79, 10.51], [8.63, 0.18, 4.21], [5.21, 5.37, 1.02], [2.42, 4.05, 8.53]]}}, "density": {"method": "The volume that VASP's r²SCAN+rVV10 gave after the learned potential's quench.", "known_error": "It was 4% from the measured density (root mean square) in 45 oxide glasses and dense films.", "g_per_cm3": 2.49}, "thermal_conductivity": {"method": "Calculated by the harmonic theory of Allen and Feldman, in r²SCAN+rVV10 without spin, by our plane-wave PAW DFT code. That relaxed the cell's atoms again at its volume, to 0.003 eV/Å, and found its force constants by perturbation theory, at 500 eV and Γ. They were interpolated to 4×4×4 wavevectors, with the long-ranged forces of the Born charges. A mode's diffusivity sums its couplings to the others by the heat flux, and we gave that sum's delta function a Gaussian's standard deviation of 1.7 meV, which is four spacings of the lower half of the modes. The modes have Bose–Einstein statistics, and the structure is frozen at every temperature. Anharmonicity, the long free paths of sound waves, any electrons' heat and a film's interfaces are left out.", "known_error": "It usually reads low, and it failed its check on films. For about 55 bulk oxide glasses at room temperature, it gave a median 0.8 of the measured value, and 0.65 to 1.1 for eight in ten. About a quarter of those were measured as diffusivities, which we multiplied by our own heat capacities. For 19 oxide and nitride films the median was 0.8 too, but that range was 0.5 to 1.6, and it predicted the changes between one laboratory's films no better than assuming none. In–Zn and In–Ga–Zn oxides read 0.45 to 0.75, and no oxide of Hf or Zr could be checked. Other temperatures are nearly unchecked, and the cold values can be much lower still, as Si₃N₄'s was at 100 K.", "at_300_k_w_per_m_k": 0.889, "along_x_y_and_z_at_300_k_w_per_m_k": [0.934, 0.844, 0.888], "by_temperature_w_per_m_k": {"100 K": 0.413, "150 K": 0.591, "200 K": 0.72, "250 K": 0.816, "300 K": 0.889, "400 K": 0.99, "500 K": 1.05, "600 K": 1.09}}, "dielectric_response": {"method": "Perturbation theory in r²SCAN+rVV10 by our DFT code, on a shifted 2×2×2 mesh, with the ions' part from the harmonic modes at Γ. One soft mode can dominate that part in a cell.", "known_error": "These weren't themselves checked against measurements. In 356 oxide cells both constants were a median 2% above those of a method in VASP, whose static constant erred by about 25% against measured oxides. That one was 1.6 to 1.8 times too high for five of nine films with much La or Zr, and only 0.4 to 0.6 of the four highest measured constants, those of Nb₂O₅, SrTa₂O₆, LaLuO₃ and a bismuth borate.", "electronic_dielectric_constant": 2.6, "static_dielectric_constant": 5.68, "mean_born_charges_e": {"B": 2.2, "Ca": 2.38, "N": -2.03, "O": -1.69, "Si": 3.19}}, "notes_on_the_results": {"caution": ["In this cell, as last relaxed in r²SCAN+rVV10 by our DFT code, boron has only two neighbours within 2 Å at 1 of 10 sites. The learned potential's fast quench often leaves such atoms, which a real glass needn't have. In r²SCAN+rVV10, cells with them typically have a harmonic mode at 1,800 to 2,100 cm⁻¹, which cells without them lack."]}, "run_times": ["r²SCAN+rVV10 relaxation, perturbation theory with a field and Allen–Feldman sums in our DFT code (100 atoms): 261 s on 16 vCPUs (AMD EPYC)."]}